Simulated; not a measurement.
{"formula": "CoMoO4Cl", "space_group": "P4/nmm", "property": "refractive index and optical absorption", "method": {"name": "r²SCAN+U+rVV10 by independent particles, moved to HSE06's gap, without excitons, local fields, phonons or spin–orbit coupling", "program": "dft", "known_error": "We have no test on magnets, and in our tests on 54 other crystals with direct gaps over 1.2 eV, it missed the refractive index measured below the gap by 3% on average."}, "notes": ["In a magnet one shift for all transitions is crude, and those within an ion's own shell, which colour many such crystals, are missing. Local fields would lower the index and the absorption most for light polarised perpendicular to its layers. In our tests on four layered semiconductors, that index less the one within the layers was 0.2 to 0.6 too high, so a large birefringence may be half the real one, and a small one many times too small or of the wrong sign.", "The onsets share the error of HSE06's gap. In our tests on 44 magnetic insulators of 3d metals, HSE06 missed the measured gap, mostly an edge of absorption, by 0.7 eV on average, and was usually too wide.", "The remaining notes are on the crystal's structure and ground state.", "In our tests on oxides, the gap in r²SCAN with a U missed measured ones by 0.5 eV on average, and was about as often too wide as too narrow.", "r²SCAN+U+rVV10 can choose the wrong magnetic order, or give one to a crystal that really has none."], "caution": "Some of these results are doubtful; see the notes after them.", "structure": {"origin_choice": 2, "cell": {"a": 6.601, "c": 5.314}, "sites": [["Co", "2c", 0.25, 0.25, 0.2878], ["Mo", "2a", 0.75, 0.25, 0], ["O", "8i", 0.25, 0.5345, 0.1957], ["Cl", "2c", 0.25, 0.25, 0.6912]], "relaxed_in": "r²SCAN+U+rVV10 (U = 2.3 eV on Co and 2.7 eV on Mo)", "starting_structure": "a calculated one from the Open Quantum Materials Database"}, "values": {"refractive_index_at_long_wavelengths": 2.11, "electronic_permittivity": 4.46, "refractive_index_at_589_nm": 2.26, "refractive_index_at_589_nm_by_polarisation": {"across c": 2.2, "along c": 2.36}, "birefringence_at_long_wavelengths": 0.118, "birefringence_at_589_nm": 0.157, "abbe_number": 8.3, "onset_of_direct_absorption_at_1_per_μm_eV": 2.97, "onset_above_band_gap_eV": 0.13, "onset_of_direct_absorption_at_10_per_μm_eV": 3.26, "direct_absorption_at_589_nm_per_μm": 0, "efficiency_of_an_ideal_solar_cell_0.5_μm_thick_by_direct_absorption_percent": 4.9}, "ground_state": {"method": "r²SCAN+U+rVV10", "program": "dft", "energy_above_hull_meV_per_atom": 113, "magnetic_order": "antiferromagnetic", "kind_of_order_is_decided_in_this_method": false}, "notes_on_the_results": {"notes": ["Every transition is moved up by 1.20 eV, which makes the least direct gap 2.88 eV, as in HSE06. The band gap in HSE06 is 2.84 eV, and without phonons nothing is absorbed between the two.", "The transition across r²SCAN+U+rVV10's least direct gap is forbidden or nearly so: its Kane energy 2|p|²/m is under 0.01 eV. The first transition at that point whose mean Kane energy is 1 eV or more lies 2.72 eV higher.", "The polarisations' onsets lie close together: their spread, from where one reaches 1 per μm to where all do, is 0.04 eV.", "Up to 10 eV, the mean ε₂, smoothed by 0.1 eV, has peaks of 7.2 at 3.6 eV, 2.0 at 4.8 eV, 5.4 at 6.1 eV and 5.2 at 8.3 eV.", "Sunlight (AM1.5G) offers 2.8 mA/cm² above the band gap of 2.84 eV, of which a film 500 nm thick on a mirror, with no reflection at its front, absorbs 2.1. With only the radiative loss of a perfect absorber with that gap, a film's efficiency would be 4.9%.", "The order of its spins splits polarisations that the given structure makes alike, so the spread of the onsets is unsure, and the birefringence may owe something to that order."]}, "run_times": {"this_property": ["HSE06 single point with band energies (28 atoms, 16 k-points, bands at 5 k-points, spin-polarised): 46 s on 16 vCPUs (AMD EPYC).", "r²SCAN+U+rVV10 single point with independent-particle optics (28 atoms, 5×5×5 k-mesh, 258 bands, k·p interpolation between the k-points, spin-polarised): 3.1 min on 16 vCPUs (Intel Xeon).", "r²SCAN+U+rVV10 single point with independent-particle optics (28 atoms, 5×5×5 k-mesh, 1 k-point for the optics, 82 empty bands, spin-polarised): 68 s on 16 vCPUs (Intel Xeon).", "Together these used 81 vCPU-minutes."]}}